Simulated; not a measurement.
{"formula": "LaRhCuP2", "space_group": "I-4m2", "property": "electric field gradients and quadrupole couplings", "method": {"name": "r²SCAN", "program": "dft", "known_error": "In our tests on 74 crystals, 83 quadrupole couplings of various elements lay typically 10% from the measured ones, and within 25% four times in five, though small ones can be far off."}, "notes": ["The gradients are for atoms at rest. Vzz is the tensor's principal value of largest size. A coupling is the size of eQVzz/h, for the isotope's tabulated quadrupole moment Q (Stone, IAEA, INDC(NDS)-0833, 2021)."], "caution": "Some of these results are doubtful; see the notes after them.", "structure": {"cell": {"a": 4.078, "c": 9.99}, "sites": [["La", "2a", 0, 0, 0], ["Rh", "2c", 0, 0.5, 0.25], ["Cu", "2d", 0, 0.5, 0.75], ["P", "4e", 0, 0, 0.378]], "relaxed_in": "r²SCAN", "starting_structure": "a calculated one from the Alexandria database"}, "values": {"sites": {"La": {"Vzz_1e21_V_per_m2": -1.54, "asymmetry": 0.0, "isotope": "139La", "quadrupole_coupling_size_MHz": 7.66, "highest_NQR_line_MHz": 1.64}, "Rh": {"Vzz_1e21_V_per_m2": 1.34, "asymmetry": 0.0}, "Cu": {"Vzz_1e21_V_per_m2": 1.29, "asymmetry": 0.0, "Vzz_axis": "along c", "isotope": "63Cu", "quadrupole_coupling_size_MHz": 6.87, "highest_NQR_line_MHz": 3.44}, "P": {"Vzz_1e21_V_per_m2": 7.56, "asymmetry": 0.02}}}, "ground_state": {"method": "r²SCAN", "program": "dft", "energy_above_hull_meV_per_atom": 60, "magnetic_order": "none"}, "notes_on_the_results": {"notes": ["By Löwdin's projections, Cu's d orbitals hold 9.71 electrons, and dxy + dx²−y² − (dxz + dyz)/2 − dz² is +0.02, with z along the axis of Vzz. These counts move charge from anions to cations, so they compare only between sites with like neighbours, and to about 0.03 electron. A positive imbalance makes Vzz more positive, but uneven p orbitals, which aren't counted, often outweigh it.", "At La, Rh and P, a coarser mesh of k-points may change the gradient by up to a quarter, or by 0.04 × 10²¹ V/m² where it is small."]}, "run_times": {"this_property": ["r²SCAN single point with electric field gradients, 2 runs (5 atoms): 28 s (2,304 k-points) and 49 s (4,800 k-points) on 4 vCPUs (AMD EPYC).", "r²SCAN single point (5 atoms, 1,125 k-points): 20 s on 4 vCPUs (AMD EPYC).", "Together these used 6.5 vCPU-minutes."]}}